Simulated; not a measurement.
{"formula": "CrFe4Co10Ge5", "space_group": "R-3m", "property": "relaxed structure and formation energy", "method": {"name": "r²SCAN", "program": "dft", "known_error": "On magnetic metals in our tests, it missed measured formation enthalpies by 0.08 eV per atom and volumes by 2% on average. Its competing phases and elements may have used any of our builds. Put on one zero, their energies agreed within 0.13 meV per atom in nine of ten, but about one magnetic run in fifty ended in another state."}, "notes": ["A learned potential took the relaxation's first steps, and DFT finished it. No distortion of lower symmetry was looked for, except any that an order of spins or orbitals brings, so the crystal may be unstable against one.", "The hull is built from a list of measured and predicted phases of these elements, in the same method. Most of those were relaxed by a learned potential and then loosely by DFT, which in a few left the potential's cell as it was.", "In our tests the cohesive energies of 22 transition metals missed by 0.4 eV per atom on average, and a compound carries its elements' errors in proportion.", "The states at the Fermi level are averaged over about 0.1 eV.", "A label such as Fe1 counts that element's sites, in the structure's order.", "Our list of phases has no other structure of this formula, so none was compared.", "r²SCAN puts the magnetic metals Cr, Fe and Co too low in energy beside many of their compounds, so one that has been made can seem unstable, most of all where that element is among its competing phases. In our tests, the formation energies of CoSb, Co₂P, Zr₂Co, HfCo₂, FeGe, FeSi and Cr₃Si lay about 0.1 to 0.2 eV per atom above measured ones, but those of Pt's alloys with Cr or Fe (CrPt₃, FePt, FePt₃ and Fe₃Pt) lay about as far below.", "r²SCAN can give a metal moments that are too large, or that the real one lacks, and can choose the wrong order."], "structure": {"cell": {"a": 4.029, "c": 49.355}, "sites": [["Cr", "3a", 0, 0, 0], ["Fe", "6c", 0, 0, 0.2001], ["Fe", "6c", 0, 0, 0.4], ["Co", "6c", 0, 0, 0.0508], ["Co", "6c", 0, 0, 0.15], ["Co", "6c", 0, 0, 0.2499], ["Co", "6c", 0, 0, 0.3509], ["Co", "6c", 0, 0, 0.4501], ["Ge", "3b", 0, 0, 0.5], ["Ge", "6c", 0, 0, 0.1001], ["Ge", "6c", 0, 0, 0.301]], "relaxed_in": "r²SCAN", "before_relaxation": {"source": "a guess, made by putting other elements into another crystal's structure, and relaxing or resizing it with learned potentials", "space_group": "R-3m", "cell": {"a": 4.029, "c": 49.344}, "sites": [["Cr", "3a", 0, 0, 0], ["Fe", "6c", 0, 0, 0.2001], ["Fe", "6c", 0, 0, 0.4001], ["Co", "6c", 0, 0, 0.0508], ["Co", "6c", 0, 0, 0.15], ["Co", "6c", 0, 0, 0.25], ["Co", "6c", 0, 0, 0.3509], ["Co", "6c", 0, 0, 0.4501], ["Ge", "3b", 0, 0, 0.5], ["Ge", "6c", 0, 0, 0.0998], ["Ge", "6c", 0, 0, 0.3011]]}}, "values": {"formation_energy_eV_per_atom": -0.192, "energy_above_hull_meV_per_atom": 0, "cohesive_energy_eV_per_atom": 4.63, "band_gap_eV": 0.0, "states_at_fermi_level_per_eV_per_atom": 0.2, "unenhanced_sommerfeld_coefficient_mJ_per_K2_per_mol_of_atoms": 0.48, "density_g_per_cm3": 8.82, "volume_Å3_per_atom": 11.56, "magnetic_order": "ferromagnetic", "kind_of_order_is_decided_in_this_method": true, "net_moment_μB_per_formula_unit": 28.0, "dimensions_of_bonding": 3, "is_polar": false, "nearest_neighbours_Å": {"Fe–Co": 2.42, "Co–Ge": 2.43, "Cr–Co": 2.48}, "neighbours": {"Cr": "8 Co (6 at 2.48 and 2 at 2.51 Å) and 6 Ge at 2.82 Å", "Fe1 and Fe2": "8 Co at 2.42 to 2.47 Å and 6 Ge at 2.84 to 2.88 Å", "Co1": "4 Ge (1 at 2.43 and 3 at 2.50 Å), 3 Fe at 2.45 Å, 1 Cr at 2.51 Å and 6 Co (3 at 2.83 and 3 at 2.85 Å)", "Co2, Co3 and Co5": "4 Ge at 2.46 to 2.52 Å, 4 Fe at 2.46 to 2.47 Å and 6 Co at 2.83 to 2.85 Å", "Co4": "1 Fe at 2.42 Å, 4 Ge (3 at 2.44 and 1 at 2.46 Å), 3 Cr at 2.48 Å and 6 Co (3 at 2.85 and 3 at 2.90 Å)", "Ge1 and Ge2": "8 Co at 2.43 to 2.47 Å and 6 Fe at 2.84 to 2.85 Å", "Ge3": "8 Co at 2.44 to 2.52 Å, 3 Cr at 2.82 Å and 3 Fe at 2.88 Å"}, "shortest_distances_of_other_pairs_Å": {"Ge–Ge": 3.95}, "lowest_mixture_of_other_formulas": [{"formula": "Co2FeGe", "space_group": "Fm-3m", "share_of_atoms": 0.8, "formation_energy_eV_per_atom": -0.205, "structure_is_from": "the Materials Project"}, {"formula": "Co2CrGe", "space_group": "Fm-3m", "share_of_atoms": 0.2, "formation_energy_eV_per_atom": -0.097, "structure_is_from": "the Materials Project"}], "energy_above_that_mixture_meV_per_atom": -8}, "notes_on_the_results": {"notes": ["The formation energy is relative to antiferromagnetic bcc Cr, ferromagnetic bcc Fe, ferromagnetic fcc Co (lower in r²SCAN than its usual form) and diamond Ge.", "The relaxed crystal is itself among the listed phases, one built by analogy with a form of CrMn₄Co₁₀Ge₅."]}, "run_times": {"relaxation_and_ground_state": ["The learned potential PET-OMat, first guess at the structure, which DFT may not use (20 atoms): 9 s on 4 vCPUs (AMD EPYC).", "r²SCAN single point, 2 runs (20 atoms): 15 s (49 k-points, spin-polarised) and 17 s (169 k-points, light settings) on 4 vCPUs (Intel Xeon).", "r²SCAN single point, 57 runs (spin-polarised): from 8 s (20 atoms, 169 k-points, light settings) to 2.5 min (80 atoms, 100 k-points, light settings) on 16 vCPUs, summing to 22 min.", "r²SCAN relaxation, 4 runs (spin-polarised): from 57 s (20 atoms, 196 k-points, 4 steps) to 4.8 min (40 atoms, 100 k-points, 6 steps) on 16 vCPUs (Intel Xeon), summing to 13 min.", "r²SCAN single point with band energies, 2 runs (20 atoms, 1,323 k-points, spin-polarised): 65 s (bands at 8 k-points) and 67 s (bands at 111 k-points) on 16 vCPUs (AMD EPYC).", "Together these used 10 vCPU-hours."]}}